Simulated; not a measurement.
{"formula": "MoOBr3", "space_group": "P2_1/c", "property": "effective masses", "method": {"name": "r²SCAN+U+rVV10 without spin–orbit coupling or phonons, as the bare bands' conductivity masses, averaged over each edge's carriers at 300 K", "program": "The DFT code and BoltzTraP2 26.3.1"}, "notes": ["A carrier's mass is the harmonic mean over directions.", "The distance to the next band is the least at one k-point, among the states within 0.1 eV of the edge.", "The moments are held in their order, which a real crystal may have lost at 300 K. Another order, even of nearly the same energy, can halve or double a heavy mass.", "Values are capped at 50 mₑ. A heavier mass is only rough, and the interpolation's noise can make it far too light.", "These masses can depend strongly on the U, and with the same U two codes differed by a quarter in one of our tests. Real carriers in such a crystal may hop as small polarons, which are left out.", "Coordinates of k are in the reciprocal axes of the conventional cell.", "The remaining notes are on the crystal's structure and ground state.", "r²SCAN+U+rVV10 can choose the wrong magnetic order, or give one to a crystal that really has none.", "A U can give moments to a compound with one d electron that really has none, as it does the metal SrVO₃, and VO₂, whose ions really pair."], "caution": "Some of these results are doubtful; see the notes after them.", "structure": {"cell": {"a": 3.872, "b": 11.466, "c": 12.081, "beta": 108.4}, "sites": [["Mo", "4e", 0.2001, 0.1188, 0.1188], ["O", "4e", 0.3644, 0.6113, 0.3887], ["Br", "4e", 0.1073, 0.6092, 0.6092], ["Br", "4e", 0.1125, 0.1699, 0.61], ["Br", "4e", 0.3298, 0.1101, 0.3302]], "relaxed_in": "r²SCAN+U+rVV10 (U = 2.7 eV on Mo)", "starting_structure": "a calculated one from the Materials Project"}, "values": {"electron_mass_mₑ": 4.3, "electron_masses_by_direction_mₑ": {"along a": 1.5, "along b": "over 50", "normal to the ab plane": "over 50"}, "electron_density_of_states_mass_mₑ": 5.3, "effective_density_of_conduction_states_at_300_K_per_cm3": 3e+20, "conduction_bottom_at": "zone-boundary point k = (0, 0.5, 0.5)", "distance_to_the_next_conduction_band_of_its_spin_eV": 0.07, "hole_mass_mₑ": 4.8, "hole_masses_by_direction_mₑ": {"at 2° from the normal to the ab plane": 3.3, "along b": 3.4, "at 2° from a": 31}, "hole_density_of_states_mass_mₑ": 11, "effective_density_of_valence_states_at_300_K_per_cm3": 8.6e+20, "valence_top_at": "near k = (0.26, 0.45, −0.2)", "distance_to_the_next_valence_band_of_its_spin_eV": 0.0}, "ground_state": {"method": "r²SCAN+U+rVV10", "program": "dft", "energy_above_hull_meV_per_atom": 17, "magnetic_order": "antiferromagnetic", "kind_of_order_is_decided_in_this_method": false}, "notes_on_the_results": {"notes": ["Electrons, whose edge lies at the zone-boundary point k = (0, 0.5, 0.5): 1.48 mₑ along a, 81 along b and 110 normal to the ab plane, with a harmonic mean of 4.29. Their density-of-states mass, with all bands and valleys, is 5.25 mₑ. At the edge's own wavevector, the next band of its spin lies 0.15 eV higher. Among the states within 0.1 eV of the edge, that vertical distance falls to about 0.07 eV.", "HSE06 puts the valence top at zone-boundary point k = (0.5, 0.5, 0), so the holes' masses may differ from these.", "The remaining notes are on the crystal's structure and ground state.", "The magnetic order is undecided, since the lowest states are too close to rank with confidence.", "The gap depends on the order: in r²SCAN+U+rVV10 and on the same k-points, another state, with a net moment of 1.0 μB per formula unit, has a gap that is 0.39 eV narrower.", "A U works against bonds between atoms of Mo or W, and favours moments in their place. In this crystal, atoms of Mo or W have moments, and their polyhedra share edges or faces. Not all such neighbours really bond. But if these do, their moments, their couplings and the gap may be false, and a form with shorter bonds may be more stable. An oxide may also seem much more stable than it is: of 36 with such moments, the U lowered the energy above the hull in 28, and by over 100 meV per atom in 11.", "The gap in r²SCAN+U+rVV10 may be too narrow, but a U on Mo or W can also open a gap in a crystal that is really a metal."], "on_the_method": {"known_error": "We have no test on magnets or on bands as narrow as its electrons' and holes', whose masses depend strongly on the functional and the U, and whose real carriers often hop as small polarons."}}, "run_times": {"this_property": ["r²SCAN+U+rVV10 single point with band energies, 7 runs (20 atoms, 90 k-points, spin-polarised): from 13 s (bands at 1 k-point) to 2.5 min (bands at 320 k-points) on 16 vCPUs, summing to 11 min.", "BoltzTraP2, band interpolation and Boltzmann transport (20 atoms, 16 bands, 721 irreducible k-points): 32 s on 4 vCPUs (AMD EPYC).", "Together these used 2.9 vCPU-hours."]}}